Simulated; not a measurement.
{"material": "Ta₃B₄ on ZnTe(110)", "family": "metallic compounds on III–V and II–VI semiconductors", "design": {"semiconductor": "ZnTe", "face": "(110)", "contact": "Ta3B4"}, "name": "Ta₃B₄ on ZnTe(110)", "semiconductor": "ZnTe", "semiconductor_face": "(110)", "contact": "Ta3B4", "contact_structure": "relaxed from COD 1511517", "contact_space_group": "Immm", "spin": "none, so any magnetic order is left out", "terminating_element": null, "segregated_element": null, "method": "Periodic cells of alternating semiconductor and contact, each with two interfaces and its own orientation of the contact, which takes the strain. The learned potential PET-MAD chose each cell's endings and arrangement. Our DFT code then relaxed all but the semiconductor's middle in r²SCAN (PAW, 480 eV). A barrier joins r²SCAN's Fermi level to the bulk's HSE06 band edges through the electrostatic potential in that middle, with spin–orbit coupling in the valence edge. It and the interface energy are means of the cell's two interfaces. The interface energy is against the bulk semiconductor and the strained contact, whose strain energy is the learned potential's, at the chemical potentials given, which are in the middle of any range that is left free, and against the pure element for any added atoms. That with no reservoir has each cell at the potentials that favour it least, of those that the two crystals allow. A relaxation has settled once its forces are under 0.12 eV/Å and the next step promises under 0.03 eV, or once they are under 0.35 eV/Å and two steps have gained under 0.03 eV.", "check_against_measurements": {"summary": "This method failed its comparison with measurements on such contacts. Against 47 published barriers of cleanly laid contacts on III–V crystals, nearly all pure metals and two on an antimony-covered face, it was 0.30 eV off (root mean square), and 0.19 eV too low on average. The difference between two contacts on one crystal was 0.22 eV off, which is worse than the 0.17 eV of predicting none, though the difference between two semiconductors under one metal did beat that. These compounds, the ordered alloys and interface energies are unchecked. So these values are this method's, and aren't known to be a real contact's.", "properties": {}}, "notes": ["with one cell, the barrier is that of the arrangement found, and another search could give a different one", "every interface is clean and at 0 K; the search lets the outer 3 to 4 Å of each crystal mix, which for a reactive metal can take up most or all of the contact, as that may be only 11 Å thick", "the search is short and can miss the lowest arrangement, and the barriers have no image lowering or band bending", "the k-mesh is shifted to leave out the zone's centre, so states at a band's very edge aren't sampled; a negative barrier means that the Fermi level lies in the band, and its size is rough", "VASP supplied the band edges' small steps from the k-mesh to the true extrema, and the spin–orbit shift", "the comparison with measurements above has no II–VI crystal; in a separate one, electron barriers on ZnS, ZnTe and CdTe were nearly 0.4 eV too low"], "electron_barrier_eV": 0.83, "hole_barrier_eV": 1.13, "hse06_band_gap_eV": 1.96, "interface_energy_J_per_m2": 1.98, "interface_energy_with_no_reservoir_J_per_m2": 2.87, "values_are": "means over the cells", "cells_without_a_result": 0, "barrier_standard_error_eV": 0.14, "barrier_standard_error_is": "from the 0.14 eV by which such a contact's cells usually scatter", "chemical_potentials_against_the_elements_eV": {"Zn": -0.57, "Te": -0.57, "Ta": -0.96, "B": -0.72}, "cells": [{"contact_face": "(001)", "contact_strains_percent": [-1.3, -2.4], "area_angstrom2": 79.3, "formula": "B64Ta56Te40Zn38", "electron_barrier_eV": 0.83, "hole_barrier_eV": 1.13, "interface_energy_J_per_m2": 1.98, "k_mesh": [4, 2, 1], "largest_force_eV_per_angstrom": 0.091, "relaxation_settled": true, "thickest_mixed_layer_angstrom": 0.0, "contact_atoms": 120, "contact_atoms_over_3.6_angstrom_from_the_semiconductors": 92, "structure_from_the_learned_potential": {"lattice_angstrom": [[0.0, 6.115, 0.0], [-12.971, 0.0, 0.0], [3.789, 0.157, 44.515]], "species": ["Ta", "Ta", "Ta", "Ta", "Ta", "Ta", "Ta", "Ta", "B", "B", "B", "B", "B", "B", "B", "B", "B", "B", "B", "B", "B", "B", "B", "B", "Ta", "Ta", "Ta", "Ta", "Ta", "Ta", "Ta", "Ta", "Zn", "Zn", "Te", "Te", "Te", "Te", "Te", "Te", "Te", "Zn", "Zn", "Zn", "Zn", "Te", "Te", "Zn", "Zn", "Te", "Te", "Te", "Te", "Zn", "Zn", "Zn", "Te", "Te", "Te", "Zn", "Zn", "Zn", "Te", "Te", "Te", "Zn", "Zn", "Zn", "Te", "Te", "Te", "Zn", "Zn", "Zn", "Te", "Te", "Te", "Zn", "Zn", "Zn", "Te", "Te", "Te", "Zn", "Zn", "Zn", "Te", "Te", "Te", "Zn", "Zn", "Zn", "Te", "Te", "Zn", "Zn", "Zn", "Te", "Zn", "Zn", "Zn", "Te", "Te", "Te", "Te", "Te", "Te", "Zn", "Zn", "Zn", "Ta", "Ta", "Ta", "Ta", "Ta", "Ta", "Ta", "Ta", "B", "B", "B", "B", "B", "B", "B", "B", "B", "B", "B", "B", "B", "B", "B", "B", "Ta", "Ta", "Ta", "Ta", "Ta", "Ta", "Ta", "Ta", "Ta", "Ta", "Ta", "Ta", "Ta", "Ta", "Ta", "Ta", "B", "B", "B", "B", "B", "B", "B", "B", "B", "B", "B", "B", "B", "B", "B", "B", "Ta", "Ta", "Ta", "Ta", "Ta", "Ta", "Ta", "Ta", "B", "B", "B", "B", "B", "B", "B", "B", "B", "B", "B", "B", "B", "B", "B", "B", "Ta", "Ta", "Ta", "Ta", "Ta", "Ta", "Ta", "Ta"], "cartesian_positions_angstrom": [[-0.004, 4.868, -18.903], [-9.728, 4.87, -18.899], [-6.49, 4.871, -18.898], [-3.252, 4.87, -18.898], [-0.005, 1.81, -18.86], [-9.732, 1.812, -18.859], [-3.248, 1.812, -18.86], [-6.49, 1.812, -18.857], [-1.624, 0.284, -18.102], [-11.355, 0.284, -18.101], [-11.352, 3.336, -18.098], [-1.627, 3.336, -18.099], [-8.107, 3.335, -18.099], [-4.872, 3.335, -18.1], [-8.109, 0.289, -18.095], [-4.87, 0.289, -18.095], [-8.103, 4.868, -17.22], [-4.876, 4.868, -17.221], [-11.348, 4.867, -17.215], [-1.631, 4.866, -17.216], [-11.347, 1.809, -17.126], [-1.631, 1.809, -17.125], [-8.104, 1.811, -17.076], [-4.872, 1.81, -17.076], [-3.244, 0.242, -16.301], [-9.734, 0.243, -16.299], [-6.489, 0.245, -16.296], [-0.003, 3.377, -16.298], [-3.256, 3.381, -16.298], [-9.722, 3.381, -16.297], [-6.487, 3.378, -16.296], [-0.004, 0.23, -16.286], [-11.396, 1.812, -14.567], [-1.578, 1.807, -14.568], [-1.615, 4.814, -14.337], [-11.358, 4.822, -14.336], [-8.138, 4.947, -14.331], [-4.835, 4.948, -14.332], [-6.491, 1.747, -12.069], [-2.208, 1.562, -11.916], [-10.77, 1.563, -11.916], [-8.51, 0.147, -11.732], [-4.472, 0.146, -11.737], [-12.974, 0.303, -11.409], [-6.487, 2.999, -9.76], [-8.612, 4.596, -9.732], [-4.365, 4.598, -9.734], [-2.216, 3.093, -9.713], [-10.76, 3.092, -9.713], [-0.003, 4.534, -9.676], [-2.172, 1.529, -7.585], [-10.801, 1.528, -7.584], [-6.487, 1.532, -7.574], [-8.635, 6.114, -7.546], [-4.337, 6.115, -7.546], [-12.972, 6.13, -7.526], [0.0, 4.586, -5.405], [-8.647, 4.586, -5.405], [-4.324, 4.586, -5.405], [-10.809, 3.057, -5.405], [-6.486, 3.057, -5.405], [-2.162, 3.057, -5.405], [-10.809, 1.529, -3.243], [-6.486, 1.529, -3.243], [-2.162, 1.529, -3.243], [-8.647, 0.0, -3.243], [-4.324, 0.0, -3.243], [0.0, 0.0, -3.243], [-8.647, 4.586, -1.081], [-4.324, 4.586, -1.081], [0.0, 4.586, -1.081], [-6.486, 3.057, -1.081], [-2.162, 3.057, -1.081], [-10.809, 3.057, -1.081], [-6.486, 1.529, 1.081], [-2.162, 1.529, 1.081], [-10.809, 1.529, 1.081], [-4.324, 0.0, 1.081], [0.0, 0.0, 1.081], [-8.647, 0.0, 1.081], [-4.324, 4.586, 3.243], [0.0, 4.586, 3.243], [-8.647, 4.586, 3.243], [-2.162, 3.057, 3.243], [-10.809, 3.057, 3.243], [-6.486, 3.057, 3.243], [-2.162, 1.529, 5.405], [-10.809, 1.529, 5.405], [-6.486, 1.529, 5.405], [0.0, 0.0, 5.405], [-8.647, 0.0, 5.405], [-4.324, 0.0, 5.405], [-12.966, 4.527, 7.527], [-8.652, 4.528, 7.529], [-6.466, 3.079, 7.538], [-2.18, 3.077, 7.539], [-10.808, 2.996, 7.596], [-4.323, 4.634, 7.61], [-0.084, 0.066, 9.502], [-8.555, 0.063, 9.508], [-4.321, 0.172, 9.666], [-10.807, 1.409, 9.74], [-6.507, 1.673, 9.8], [-2.135, 1.671, 9.803], [-8.016, 5.006, 12.064], [-0.635, 5.004, 12.066], [-4.324, 5.055, 12.155], [-7.677, 1.974, 12.348], [-0.959, 1.969, 12.356], [-10.804, 2.032, 12.403], [-5.976, 0.392, 14.101], [-2.668, 0.391, 14.1], [-5.97, 3.55, 14.108], [-2.673, 3.552, 14.107], [-9.199, 3.494, 14.164], [-12.416, 3.494, 14.164], [-9.182, 0.436, 14.171], [-12.431, 0.435, 14.172], [-4.322, 1.971, 14.873], [-10.806, 5.025, 14.972], [-1.078, 1.969, 14.974], [-7.568, 1.969, 14.979], [-10.808, 1.96, 15.015], [-4.323, 5.026, 15.034], [-1.079, 5.025, 15.04], [-7.566, 5.024, 15.04], [-4.322, 0.452, 15.89], [-4.322, 3.489, 15.898], [-1.077, 3.494, 15.941], [-7.568, 3.494, 15.942], [-1.08, 0.444, 15.944], [-7.565, 0.443, 15.945], [-10.808, 3.496, 15.959], [-10.808, 0.437, 15.958], [-5.937, 1.969, 16.678], [-2.708, 1.969, 16.677], [-2.707, 5.027, 16.721], [-5.938, 5.027, 16.721], [-12.437, 1.967, 16.727], [-9.182, 1.967, 16.728], [-12.43, 5.024, 16.736], [-9.186, 5.024, 16.736], [-4.322, 3.494, 18.56], [-1.084, 3.496, 18.57], [-10.808, 3.497, 18.576], [-7.561, 3.496, 18.57], [-4.322, 0.444, 18.561], [-1.084, 0.442, 18.57], [-10.808, 0.44, 18.576], [-7.561, 0.442, 18.57], [-2.704, 5.026, 19.304], [-12.433, 5.025, 19.309], [-9.184, 5.026, 19.309], [-5.94, 5.026, 19.304], [-2.703, 1.969, 19.301], [-12.432, 1.968, 19.308], [-9.185, 1.968, 19.308], [-5.942, 1.969, 19.3], [-2.704, 3.495, 20.269], [-12.432, 3.496, 20.274], [-9.184, 3.496, 20.274], [-5.94, 3.495, 20.269], [-2.704, 0.44, 20.269], [-12.432, 0.439, 20.274], [-9.184, 0.439, 20.274], [-5.94, 0.44, 20.269], [-1.082, 1.968, 21.175], [-10.808, 1.968, 21.176], [-7.561, 1.968, 21.174], [-4.321, 1.968, 21.172], [-1.082, 5.025, 21.176], [-10.808, 5.025, 21.177], [-7.561, 5.025, 21.174], [-4.321, 5.025, 21.172], [-2.703, 3.495, 22.079], [-12.432, 3.495, 22.08], [-9.185, 3.495, 22.079], [-5.941, 3.495, 22.078], [-2.703, 0.441, 22.079], [-12.432, 0.44, 22.08], [-9.185, 0.44, 22.079], [-5.942, 0.44, 22.078], [-2.703, 1.968, 23.048], [-12.431, 1.968, 23.049], [-9.186, 1.968, 23.049], [-5.943, 1.968, 23.047], [-2.703, 5.025, 23.044], [-12.432, 5.025, 23.044], [-9.186, 5.025, 23.045], [-5.942, 5.025, 23.043], [-1.082, 3.492, 23.782], [-10.809, 3.493, 23.776], [-7.564, 3.493, 23.776], [-4.322, 3.492, 23.781], [-1.082, 0.444, 23.78], [-10.809, 0.442, 23.776], [-7.563, 0.442, 23.776], [-4.322, 0.444, 23.779]]}, "structure_relaxed_in_r2scan": {"lattice_angstrom": [[0.0, 6.115, 0.0], [-12.971, 0.0, 0.0], [3.788, 0.147, 44.537]], "species": ["Ta", "Ta", "Ta", "Ta", "Ta", "Ta", "Ta", "Ta", "B", "B", "B", "B", "B", "B", "B", "B", "B", "B", "B", "B", "B", "B", "B", "B", "Ta", "Ta", "Ta", "Ta", "Ta", "Ta", "Ta", "Ta", "Zn", "Zn", "Te", "Te", "Te", "Te", "Te", "Te", "Te", "Zn", "Zn", "Zn", "Zn", "Te", "Te", "Zn", "Zn", "Te", "Te", "Te", "Te", "Zn", "Zn", "Zn", "Te", "Te", "Te", "Zn", "Zn", "Zn", "Te", "Te", "Te", "Zn", "Zn", "Zn", "Te", "Te", "Te", "Zn", "Zn", "Zn", "Te", "Te", "Te", "Zn", "Zn", "Zn", "Te", "Te", "Te", "Zn", "Zn", "Zn", "Te", "Te", "Te", "Zn", "Zn", "Zn", "Te", "Te", "Zn", "Zn", "Zn", "Te", "Zn", "Zn", "Zn", "Te", "Te", "Te", "Te", "Te", "Te", "Zn", "Zn", "Zn", "Ta", "Ta", "Ta", "Ta", "Ta", "Ta", "Ta", "Ta", "B", "B", "B", "B", "B", "B", "B", "B", "B", "B", "B", "B", "B", "B", "B", "B", "Ta", "Ta", "Ta", "Ta", "Ta", "Ta", "Ta", "Ta", "Ta", "Ta", "Ta", "Ta", "Ta", "Ta", "Ta", "Ta", "B", "B", "B", "B", "B", "B", "B", "B", "B", "B", "B", "B", "B", "B", "B", "B", "Ta", "Ta", "Ta", "Ta", "Ta", "Ta", "Ta", "Ta", "B", "B", "B", "B", "B", "B", "B", "B", "B", "B", "B", "B", "B", "B", "B", "B", "Ta", "Ta", "Ta", "Ta", "Ta", "Ta", "Ta", "Ta"], "cartesian_positions_angstrom": [[-0.003, 4.875, -18.931], [-9.736, 4.874, -18.926], [-6.487, 4.873, -18.925], [-3.242, 4.874, -18.927], [-0.002, 1.812, -18.881], [-9.735, 1.817, -18.876], [-3.242, 1.817, -18.878], [-6.489, 1.818, -18.893], [-1.627, 0.287, -18.1], [-11.35, 0.287, -18.093], [-11.349, 3.344, -18.094], [-1.627, 3.345, -18.101], [-8.107, 3.344, -18.111], [-4.87, 3.344, -18.107], [-8.105, 0.29, -18.105], [-4.872, 0.29, -18.102], [-8.108, 4.872, -17.242], [-4.869, 4.872, -17.241], [-11.352, 4.873, -17.239], [-1.626, 4.874, -17.242], [-11.358, 1.816, -17.147], [-1.619, 1.816, -17.15], [-8.092, 1.82, -17.114], [-4.885, 1.82, -17.115], [-3.262, 0.25, -16.291], [-9.708, 0.25, -16.29], [-6.49, 0.218, -16.298], [-0.007, 3.383, -16.303], [-3.254, 3.388, -16.288], [-9.716, 3.389, -16.286], [-6.49, 3.418, -16.314], [-0.008, 0.232, -16.288], [-11.317, 1.787, -14.573], [-1.661, 1.787, -14.57], [-1.609, 4.739, -14.285], [-11.367, 4.738, -14.282], [-8.15, 5.002, -14.297], [-4.826, 5.005, -14.296], [-6.487, 1.758, -12.088], [-2.192, 1.555, -11.894], [-10.782, 1.556, -11.896], [-8.516, 0.151, -11.769], [-4.459, 0.15, -11.769], [-12.972, 0.296, -11.37], [-6.487, 3.012, -9.796], [-8.614, 4.606, -9.736], [-4.36, 4.606, -9.735], [-2.22, 3.082, -9.731], [-10.753, 3.081, -9.731], [-0.001, 4.516, -9.653], [-2.175, 1.533, -7.572], [-10.797, 1.533, -7.572], [-6.486, 1.543, -7.582], [-8.633, 6.117, -7.561], [-4.339, 6.118, -7.56], [-12.972, 6.134, -7.539], [0.0, 4.586, -5.405], [-8.647, 4.586, -5.405], [-4.324, 4.586, -5.405], [-10.809, 3.057, -5.405], [-6.486, 3.057, -5.405], [-2.162, 3.057, -5.405], [-10.809, 1.529, -3.243], [-6.486, 1.529, -3.243], [-2.162, 1.529, -3.243], [-8.647, 0.0, -3.243], [-4.324, 0.0, -3.243], [0.0, 0.0, -3.243], [-8.647, 4.586, -1.081], [-4.324, 4.586, -1.081], [0.0, 4.586, -1.081], [-6.486, 3.057, -1.081], [-2.162, 3.057, -1.081], [-10.809, 3.057, -1.081], [-6.486, 1.529, 1.081], [-2.162, 1.529, 1.081], [-10.809, 1.529, 1.081], [-4.324, 0.0, 1.081], [0.0, 0.0, 1.081], [-8.647, 0.0, 1.081], [-4.324, 4.586, 3.243], [0.0, 4.586, 3.243], [-8.647, 4.586, 3.243], [-2.162, 3.057, 3.243], [-10.809, 3.057, 3.243], [-6.486, 3.057, 3.243], [-2.162, 1.529, 5.405], [-10.809, 1.529, 5.405], [-6.486, 1.529, 5.405], [0.0, 0.0, 5.405], [-8.647, 0.0, 5.405], [-4.324, 0.0, 5.405], [-12.97, 4.542, 7.523], [-8.647, 4.543, 7.524], [-6.463, 3.075, 7.561], [-2.183, 3.074, 7.562], [-10.808, 3.023, 7.587], [-4.323, 4.638, 7.604], [-0.054, 0.108, 9.494], [-8.59, 0.109, 9.495], [-4.322, 0.15, 9.698], [-10.808, 1.48, 9.718], [-6.51, 1.674, 9.8], [-2.134, 1.672, 9.8], [-8.114, 5.023, 12.008], [-0.525, 5.02, 12.008], [-4.321, 5.066, 12.16], [-7.635, 1.982, 12.375], [-1.011, 1.981, 12.376], [-10.81, 2.013, 12.38], [-5.96, 0.397, 14.098], [-2.685, 0.397, 14.099], [-5.958, 3.528, 14.108], [-2.687, 3.528, 14.108], [-9.207, 3.491, 14.148], [-12.409, 3.49, 14.149], [-9.199, 0.433, 14.15], [-12.417, 0.434, 14.151], [-4.322, 1.965, 14.924], [-10.809, 5.021, 15.0], [-1.073, 1.963, 15.002], [-7.572, 1.963, 15.001], [-10.808, 1.962, 15.036], [-4.323, 5.018, 15.048], [-1.093, 5.017, 15.035], [-7.551, 5.017, 15.036], [-4.322, 0.441, 15.909], [-4.322, 3.484, 15.914], [-1.071, 3.488, 15.93], [-7.574, 3.488, 15.929], [-1.07, 0.436, 15.927], [-7.575, 0.437, 15.928], [-10.808, 3.49, 15.964], [-10.808, 0.435, 15.964], [-5.943, 1.962, 16.709], [-2.701, 1.962, 16.71], [-2.706, 5.02, 16.73], [-5.938, 5.02, 16.732], [-12.436, 1.962, 16.752], [-9.181, 1.963, 16.752], [-12.425, 5.02, 16.75], [-9.193, 5.02, 16.749], [-4.322, 3.489, 18.57], [-1.089, 3.492, 18.581], [-10.809, 3.492, 18.584], [-7.557, 3.491, 18.579], [-4.322, 0.435, 18.572], [-1.088, 0.434, 18.581], [-10.808, 0.433, 18.584], [-7.557, 0.433, 18.58], [-2.706, 5.02, 19.298], [-12.432, 5.02, 19.299], [-9.184, 5.02, 19.3], [-5.94, 5.019, 19.297], [-2.703, 1.963, 19.301], [-12.433, 1.963, 19.307], [-9.183, 1.962, 19.306], [-5.943, 1.963, 19.302], [-2.704, 3.492, 20.278], [-12.434, 3.491, 20.28], [-9.183, 3.491, 20.279], [-5.94, 3.492, 20.277], [-2.704, 0.433, 20.279], [-12.434, 0.434, 20.28], [-9.184, 0.434, 20.279], [-5.94, 0.433, 20.278], [-1.082, 1.963, 21.177], [-10.81, 1.962, 21.175], [-7.562, 1.963, 21.174], [-4.323, 1.963, 21.175], [-1.084, 5.02, 21.177], [-10.807, 5.02, 21.179], [-7.563, 5.02, 21.177], [-4.322, 5.02, 21.179], [-2.704, 3.489, 22.082], [-12.431, 3.489, 22.079], [-9.185, 3.49, 22.077], [-5.942, 3.489, 22.079], [-2.704, 0.436, 22.083], [-12.431, 0.436, 22.078], [-9.186, 0.436, 22.077], [-5.942, 0.436, 22.079], [-2.703, 1.964, 23.055], [-12.433, 1.963, 23.051], [-9.186, 1.962, 23.054], [-5.94, 1.963, 23.051], [-2.703, 5.021, 23.056], [-12.433, 5.02, 23.058], [-9.184, 5.02, 23.054], [-5.94, 5.02, 23.056], [-1.079, 3.489, 23.784], [-10.808, 3.491, 23.774], [-7.564, 3.49, 23.773], [-4.324, 3.488, 23.787], [-1.079, 0.436, 23.782], [-10.809, 0.436, 23.774], [-7.564, 0.436, 23.774], [-4.324, 0.436, 23.784]]}}], "notes_on_the_results": {"notes": ["the search could add or remove atoms at the chemical potentials given, as if from a reservoir, and the interface energy includes what that gained; had the two crystals been their only source, with pure elements left over, the same cells would give 2.87 J/m², or less if those elements reacted in turn", "the calculated gap is 0.2 to 0.4 eV narrower than the measured one"]}, "run_times": ["structure search with the learned potential PET-MAD, 2 runs (198 atoms): 709 to 1,022 s each on 16 vCPUs (AMD EPYC, Intel Xeon).", "r²SCAN relaxation in our DFT code (198 atoms): 512 s on 16 vCPUs (Intel Xeon).", "r²SCAN single point in our DFT code (198 atoms): 291 s on 60 vCPUs (AMD EPYC)."]}